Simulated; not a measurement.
{"formula": "YRu4B4", "space_group": "I4_1/acd", "property": "surface energy and work function", "of": {"face": "(1 0 1)", "terminations": ["Ru, with B at 0.21 Å beneath it as cut", "Ru, with B at 0.09 Å and YB at 0.27 Å beneath it as cut"]}, "method": {"name": "r²SCAN on a slab", "program": "dft", "known_error": "In our r²SCAN tests, work functions were 0.2 eV too low on average and up to 0.7 (37 faces of 16 crystals), and five elements' mean surface energies within 21% of measurement; compounds' are untested."}, "notes": ["The surface stress is rough: in our test on one face of a metal, it went from 0.8 to 1.9 N/m with the mesh and the thickness.", "The cut parts a slightly buckled plane of atoms, and a face that ends in the whole plane can have very different values.", "The slab's two sides differ, so its energy and stress are their means, and any pair of numbers is in the order of the terminations.", "The slab is bare and stoichiometric. A learned potential (PET-OMat) chose its cut and starting positions, from which r²SCAN relaxed it, with its middle held. A reconstruction may have been missed, and no other thickness was tried."], "structure": {"origin_choice": 2, "cell": {"a": 7.447, "c": 14.992}, "sites": [["Y", "8b", 0, 0.25, 0.125], ["Ru", "32g", 0.1153, 0.102, 0.4366], ["B", "32g", 0.1413, 0.0829, 0.2937]], "relaxed_in": "r²SCAN", "starting_structure": "a measured one from the Crystallography Open Database", "slab": {"atoms": 72, "thickness_A": 13.3, "surface_cell": {"a": 7.45, "b": 9.16, "gamma": 114.0}}}, "values": {"mean_surface_energy_J_per_m2": 2.47, "work_function_eV": [4.26, 4.15], "mean_tensile_surface_stress_averaged_over_directions_N_per_m": 1.2, "outer_atoms_move_out_from_slab_middle_A": [{"Ru": -0.15}, {"Ru": -0.18}]}, "ground_state": {"method": "r²SCAN", "program": "dft", "energy_above_hull_meV_per_atom": 0, "magnetic_order": "none"}, "notes_on_the_results": {"notes": ["The cut breaks 19.3 Ru–B (2.12 to 2.28 Å), 17.6 Y–B (2.96 to 3.19 Å), 17.6 Y–Ru (2.91 to 3.21 Å), 16.0 Ru–Ru (2.70 to 3.10 Å) and 1.6 B–B (1.80 Å) bonds per nm², for the two new faces together.", "Another cut of this face gives 2.48 J/m², as the mean of its two sides.", "Another cut of this face gives 2.41 J/m²."]}, "run_times": {"this_property": ["The learned potential PET-OMat, first guess at the structure, which DFT may not use (36 atoms): 13 s on 4 vCPUs (AMD EPYC).", "The learned potential PET-OMat, screening and relaxations of candidate slabs, 4 runs: from 58 s (at most 112 atoms, 1 face) to 8.2 min (at most 200 atoms, 6 faces) on 16 vCPUs, summing to 12 min.", "r²SCAN relaxation in a fixed cell, 6 runs (72 atoms, cell with vacuum): from 45 s (25 k-points, 5 steps) to 1.8 min (25 k-points, 6 steps) on 16 vCPUs, summing to 8.8 min.", "r²SCAN single point, 10 runs: from 51 s (36 atoms, 576 k-points) to 3.3 min (36 atoms, 480 k-points) on 16 vCPUs, summing to 17 min.", "Together these used 10 vCPU-hours.", "These runs were for 6 cuts of its faces together."]}}